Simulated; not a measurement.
{"title": "Co-reactant's ligand exchange, on hydroxylated rutile SnO₂(110), with 4.7 terminal OH and 4.7 bridging OH per nm²: first ZnMe₂ binds at O–H and loses Me as CH₄; and in this step H₂O replaces the grafted group's Me with OH, releasing CH₄", "sort": "co-reactant's ligand exchange", "process": "Steps of this sort occur in a co-reactant's half-cycle of atomic layer deposition. These molecules and this surface are one of many combinations that were calculated for comparison, and need not be a working process.", "equation": "O–ZnMe* + H₂O → O–Zn(OH)* + CH₄", "notation": "A star marks what is bound to the surface. The atoms before a grafted atom count the surface's hydrogens that its ligands have taken, and it may be bonded to more. Me is methyl.", "surface": "hydroxylated rutile SnO₂(110), with 4.7 terminal OH and 4.7 bridging OH per nm², carrying the product of O–H* + ZnMe₂ → O–ZnMe* + CH₄. Its Zn atom is bonded to one O and one OH of the face's own", "molecules": ["ZnMe₂, dimethylzinc", "H₂O, water", "CH₄, methane"], "series": [{"series": "on several surfaces: first ZnMe₂ binds at X–H and loses Me as CH₄; and in this step H₂O replaces the grafted group's Me with OH, releasing CH₄", "what_changes": "the surface", "here": "hydroxylated rutile SnO₂(110), with 4.7 terminal OH and 4.7 bridging OH per nm²"}, {"series": "on hydroxylated rutile SnO₂(110), with 4.7 terminal OH and 4.7 bridging OH per nm²: first ZnL₂ binds at O–H and loses L as HL; and in this step H₂O replaces the grafted group's L with OH, releasing HL", "what_changes": "the ligand L", "here": "Me"}], "method": {"slab": "The slab was cut from the bulk crystal, with 4 trilayers, of which the lowest 2 are held. Water was split on it, at places that were sought with the learned potential PET-MAD and ranked in r²SCAN+rVV10. Its back has the same ending, which is held too. The cell has r²SCAN+rVV10's own lattice constants. Binding on this face changes with the number of layers. On the bare slab, split water is bound about 0.1 eV (6%) more weakly than with five or six. For this record DFT relaxed all but the 90 held atoms of the slab's 184 (Sn₄₈ZnCH₂₆O₁₀₈), in a periodic cell of 11.71 by 11.71 Å at 70° (1.29 nm²) that is 30 Å high.", "dft": "Plane-wave PAW DFT in our DFT code, with a cutoff of 540 eV (around which the plane waves fade out), the Γ point alone, Gaussian smearing of 0.01 eV and a dipole correction. Each gas is one molecule in a box, at the same cutoff. Structures were converged on r²SCAN+rVV10's own forces, to 0.03 eV/Å unless a doubt says otherwise, by our optimiser, in which a learned potential only chooses the next point. Each energy is then a single point with a search for lower electronic states, magnetic ones included. The values in HSE06-D3(BJ), rev-vdW-DF2 and RPBE are such single points on r²SCAN+rVV10's structures, and not those methods' own minima or saddles. RPBE has no dispersion term, so can put a state that dispersion binds, as it does a large adsorbed molecule, far too high.", "search": "Paths were searched with the potential PET-MAD (PET-MAD-S 1.6, learned from r²SCAN without spin), with D3(BJ) added. From 4 choices of reacting atoms it relaxed 215 poses with the bonds half made, tried to climb from 33 of them to saddles, and drove the bonds from 20 other starts, and found 36 paths, repeats included. The choices were of these sorts: at the grafted Zn, with the molecule's hydrogen going straight to the Me; at the grafted Zn, with the molecule's proton passed on by an OH bonded to one Sn; at the grafted Zn, with the molecule's proton passed on by an OH bonded to two Sn; at the grafted Zn, with the molecule's proton passed on by an OH bonded to one Sn and one Zn. A second learned potential made 155 further searches for saddles and relaxed 200 poses of the adsorbed gas. 8 of the lowest paths were then tried in DFT. The record gives one that runs downhill from the gas if there is one, and otherwise the lowest, preferring those without side reactions. Each saddle has a negative curvature in DFT, and was followed down on both sides. A lower path, or another reaction altogether, may exist. Any barrier between the gas and the path's start wasn't searched for in DFT.", "zero_point_terms": "They are harmonic, from the vibrations of 13 atoms at and around the reacting bonds, with all the others held. Each is for r²SCAN+rVV10's own states, and needn't suit a method whose value is between others.", "warnings": "The optimiser's points go through the program's interface for dynamics, which can warn of a trajectory's energy whenever the search jumps to an unrelated structure. A real change of electronic state at a given structure shows against its single point, and is then listed as a doubt."}, "known_errors": ["This sort of step missed our check against measurements. Against 4 measured apparent activation energies, of silanes with silica's OH and of water with Al–CH₃, with zero-point terms added, r²SCAN+rVV10 was off by 0.27 eV on average (31% of their mean size), and too low in 2. On the same structures the error was 0.26 eV (30%) in HSE06-D3(BJ), 0.28 eV (33%) in rev-vdW-DF2, 0.48 eV (56%) in RPBE. Of 5 differences over 0.3 eV between those cases, r²SCAN+rVV10 had the right sign in 3, and was off by 0.45 eV (55%) on average. One reference was measured in supercritical CO₂, and one is our slope through two measured rates. No barrier of a metal precursor, or on a nitride, was checked. As a rough test of energies, one molecule's ligand exchanges in r²SCAN+rVV10 released this share of a whole cycle's measured heat, which includes the film's condensation: 72% for Al₂O₃.", "In 97 random steps of this kind, searched with one potential, a second search with twice the tries found a path more than 0.1 eV lower, or one with no barrier, in 16, where barriers averaged 0.9 eV. Three slower ones hadn't ended, and neither search can find a mechanism that wasn't among its routes.", "On our structures, mostly of non-metals, VASP's single points repeated 133 of r²SCAN+rVV10's barriers to 0.008 eV on average (1% of their mean size), and 159 reaction energies to 0.012 eV (1%). A finer k-mesh moved such values by under 0.01 eV on average (under 1%), and by 0.17 eV at most.", "Energies are electronic ones, extrapolated to no smearing, with no zero-point, thermal or entropy terms and no spin–orbit coupling. They hold for this slab and coverage, and the slab's size wasn't varied for this case."], "doubts": ["Some of these results are doubtful; see the notes after them."], "reacting_bonds": {"site_and_mechanism": "at the grafted Zn, with the molecule's hydrogen going straight to the Me", "bonds_to_form": ["H186–C181", "Zn180–O185"], "bonds_to_break": ["O185–H186", "Zn180–C181"]}, "outcome": "One saddle was found on the path.", "values": [{"quantity": "barrier", "definition": "The energy of the saddle less that of the path's start.", "eV": {"r²SCAN+rVV10": 1.1, "HSE06-D3(BJ)": 1.14, "rev-vdW-DF2": 1.12, "RPBE": 1.17}, "agreement": "The slab's 3 methods with dispersion span 0.04 eV, or 4% of r²SCAN+rVV10's value.", "zero_point_term_to_add_eV": {"r²SCAN+rVV10": -0.12}}, {"quantity": "saddle's energy from the gas", "definition": "The energy of the saddle less that of the reactants apart. It's negative where the saddle lies below the gas's level.", "eV": {"r²SCAN+rVV10": 0.2, "HSE06-D3(BJ)": 0.29, "rev-vdW-DF2": 0.41, "RPBE": 0.92}, "agreement": "The slab's 3 methods with dispersion agree on the sign, and span 0.21 eV, or 105% of r²SCAN+rVV10's value. RPBE, without dispersion, has the same sign as r²SCAN+rVV10.", "zero_point_term_to_add_eV": {"r²SCAN+rVV10": -0.03}}, {"quantity": "reverse barrier, with further reactions", "definition": "The energy of the saddle less that of the path's end. It isn't that of the equation as written, since other bonds have changed too (in the path's end, H168–O185 formed).", "eV": {"r²SCAN+rVV10": 1.44, "HSE06-D3(BJ)": 1.43, "rev-vdW-DF2": 1.38, "RPBE": 1.35}, "agreement": "The slab's 3 methods with dispersion span 0.06 eV, or 4% of r²SCAN+rVV10's value.", "zero_point_term_to_add_eV": {"r²SCAN+rVV10": -0.14}}, {"quantity": "adsorption energy", "definition": "The energy of the path's start less that of the reactants apart. It's negative where the gas binds, before it reacts. Only places near the reacting sites were searched.", "eV": {"r²SCAN+rVV10": -0.91, "HSE06-D3(BJ)": -0.84, "rev-vdW-DF2": -0.71, "RPBE": -0.25}, "agreement": "The slab's 3 methods with dispersion agree on the sign, and span 0.20 eV, or 22% of r²SCAN+rVV10's value. RPBE, without dispersion, has the same sign as r²SCAN+rVV10.", "zero_point_term_to_add_eV": {"r²SCAN+rVV10": 0.09}}, {"quantity": "reaction energy, with further reactions", "definition": "The energy of the products apart less that of the reactants apart. It's negative where the step releases energy. The surface after was relaxed from this path's end, and may not be in its lowest form. It isn't that of the equation as written, since other bonds have changed too (in the surface after the step, H168–O185 formed).", "eV": {"r²SCAN+rVV10": -0.93, "HSE06-D3(BJ)": -0.87, "rev-vdW-DF2": -0.75, "RPBE": -0.49}, "agreement": "The slab's 3 methods with dispersion agree on the sign, and span 0.18 eV, or 19% of r²SCAN+rVV10's value. RPBE, without dispersion, has the same sign as r²SCAN+rVV10.", "zero_point_term_to_add_eV": {"r²SCAN+rVV10": 0.08}}, {"quantity": "reaction energy to the lowest product found", "definition": "The same equation's energy, to the lowest product of a separate search over sites and conformers, which a learned potential proposed and DFT relaxed. No path to that product was calculated. This case's series take this value. Its route or site, before it relaxed: at the grafted Zn, with the molecule's hydrogen going straight to the Me. In it Zn180 is bonded to O185, O161 and O174; O185 is bonded to H187 and Zn180.", "eV": {"r²SCAN+rVV10": -0.52, "HSE06-D3(BJ)": -0.41, "rev-vdW-DF2": -0.41, "RPBE": -0.26}, "agreement": "The slab's 3 methods with dispersion agree on the sign, and span 0.11 eV, or 21% of r²SCAN+rVV10's value. RPBE, without dispersion, has the same sign as r²SCAN+rVV10."}, {"quantity": "reaction energy before anything leaves, with further reactions", "definition": "The energy of the path's end less that of the reactants apart. It isn't that of the equation as written, since other bonds have changed too (in the path's end, H168–O185 formed).", "eV": {"r²SCAN+rVV10": -1.24, "HSE06-D3(BJ)": -1.14, "rev-vdW-DF2": -0.97, "RPBE": -0.43}, "agreement": "The slab's 3 methods with dispersion agree on the sign, and span 0.27 eV, or 22% of r²SCAN+rVV10's value. RPBE, without dispersion, has the same sign as r²SCAN+rVV10.", "zero_point_term_to_add_eV": {"r²SCAN+rVV10": 0.11}}, {"quantity": "desorption energy of what leaves, with further reactions", "definition": "The energy of the products apart less that of the path's end. It includes the surface's relaxation afterwards, and no barrier to it was searched for. It isn't that of the equation as written, since other bonds have changed too (in the surface after the step, H168–O185 formed; in the path's end, H168–O185 formed).", "eV": {"r²SCAN+rVV10": 0.31, "HSE06-D3(BJ)": 0.27, "rev-vdW-DF2": 0.21, "RPBE": -0.06}, "agreement": "The slab's 3 methods with dispersion agree on the sign, and span 0.10 eV, or 32% of r²SCAN+rVV10's value. RPBE, without dispersion, has the opposite sign to r²SCAN+rVV10.", "zero_point_term_to_add_eV": {"r²SCAN+rVV10": -0.03}}], "rate_constants": {"about": "log₁₀ of rates in s⁻¹ over one saddle at one site, by harmonic transition-state theory. Each takes its method's energies, and r²SCAN+rVV10's quantum vibrations of the atoms that the zero-point terms cover, with those under 50 cm⁻¹ raised to that. The spread is that of the methods with dispersion. It isn't the whole error, since tunnelling, other paths, anharmonic motion and the other atoms' entropy are left out. None is given where a barrier is too low for the theory, or from a molecule that the method binds by under 3kT. They haven't been checked against measurements, and aren't rates of growth or etching.", "tables": [{"of": "From the gas over the saddle. It's for a free site and an ideal gas at 1 Torr, and holds while adsorbed molecules mostly desorb again. None is given where they would mostly fill the site.", "rates": [{"celsius": 100, "log10_per_second": {"r²SCAN+rVV10": null, "HSE06-D3(BJ)": -2.1, "rev-vdW-DF2": -3.7, "RPBE": -10.5}}, {"celsius": 200, "log10_per_second": {"r²SCAN+rVV10": -0.5, "HSE06-D3(BJ)": -1.5, "rev-vdW-DF2": -2.8, "RPBE": -8.2}, "spread_in_decades": 2.3}, {"celsius": 300, "log10_per_second": {"r²SCAN+rVV10": -0.3, "HSE06-D3(BJ)": -1.1, "rev-vdW-DF2": -2.1, "RPBE": -6.6}, "spread_in_decades": 1.8}, {"celsius": 400, "log10_per_second": {"r²SCAN+rVV10": -0.1, "HSE06-D3(BJ)": -0.8, "rev-vdW-DF2": -1.7, "RPBE": -5.5}, "spread_in_decades": 1.6}]}, {"of": "From the path's start over the saddle. The molecule can desorb instead, so this doesn't rank gases by how readily they react.", "rates": [{"celsius": 100, "log10_per_second": {"r²SCAN+rVV10": -1.1, "HSE06-D3(BJ)": -1.6, "rev-vdW-DF2": -1.3, "RPBE": -2.0}, "spread_in_decades": 0.5}, {"celsius": 200, "log10_per_second": {"r²SCAN+rVV10": 1.6, "HSE06-D3(BJ)": 1.3, "rev-vdW-DF2": 1.5, "RPBE": 0.9}, "spread_in_decades": 0.3}, {"celsius": 300, "log10_per_second": {"r²SCAN+rVV10": 3.5, "HSE06-D3(BJ)": 3.2, "rev-vdW-DF2": 3.3, "RPBE": 2.9}, "spread_in_decades": 0.3}, {"celsius": 400, "log10_per_second": {"r²SCAN+rVV10": 4.7, "HSE06-D3(BJ)": 4.5, "rev-vdW-DF2": 4.6, "RPBE": null}, "spread_in_decades": 0.2}]}]}, "states": {"about": "All of these are r²SCAN+rVV10's, unless a key names another method. An atom's number is its place in the cell, and a bonded neighbour is any atom within about 1.3 times the sum of the covalent radii, which at a saddle can be a mere contact. Energies count from the surface before the step, with any arriving gas far away. An imaginary wavenumber is from DFT's curvature along a direction that the optimiser's model gave, so its size is a lower limit. Stiff vibrations are the harmonic ones above 1300 cm⁻¹, of the atoms around the reacting bonds alone. A slab's gap and edges are those of the whole thin slab at its k-points, surface states and underside included, so they aren't the material's own. Where a molecule has no bound empty level, its LUMO is a state of its box. The dipole is the whole cell's, and is positive where its positive end is on top.", "in_order": [{"state": "the surface before the step", "is": "a minimum", "lengths_Å": {"Zn180–C181": 1.92}, "stiff_vibrations_per_cm": [1451, 1453, 3039, 3110, 3123, 3129, 3760], "bonded_neighbours_Å": {"Zn180": "O161 1.92, O174 2.03, C181 1.92", "C181": "H183 1.09, H184 1.09, H182 1.09, Zn180 1.92"}, "bader_charges_e": {"Zn180": 1.06, "C181": -0.34}, "gap_eV": {"r²SCAN+rVV10": 1.66, "HSE06-D3(BJ)": 2.41}, "band_edges_from_the_vacuum_eV": {"r²SCAN+rVV10": {"highest_filled": -6.77, "lowest_empty": -5.12}, "HSE06-D3(BJ)": {"highest_filled": -7.36, "lowest_empty": -4.96}}, "dipole_e_Å": 0.05}, {"state": "the arriving gas", "is": "a molecule of H₂O", "lengths_Å": {"O185–H186": 0.96}, "stiff_vibrations_per_cm": [1642, 3811, 3913], "bonded_neighbours_Å": {"O185": "H186 0.96, H187 0.96", "H186": "O185 0.96"}, "bader_charges_e": {"O185": -1.13, "H186": 0.57}, "homo_lumo_gap_eV": {"r²SCAN+rVV10": 7.22, "HSE06-D3(BJ)": 7.97}}, {"state": "the path's start", "is": "a minimum", "energy_eV": -0.91, "lengths_Å": {"H186–C181": 3.32, "Zn180–O185": 2.18, "O185–H186": 0.96, "Zn180–C181": 1.94}, "bonded_neighbours_Å": {"Zn180": "C181 1.94, O161 1.98, O174 2.04, O185 2.18", "C181": "H182 1.09, H184 1.09, H183 1.09, Zn180 1.94", "O185": "H186 0.96, H187 1.03, Zn180 2.18", "H186": "O185 0.96"}, "bader_charges_e": {"Zn180": 1.12, "C181": -0.34, "O185": -1.24, "H186": 0.59, "sum over the atoms from the gas": 0.01}, "gap_eV": {"r²SCAN+rVV10": 1.18, "HSE06-D3(BJ)": 1.9}, "dipole_e_Å": 0.23}, {"state": "the saddle", "is": "a saddle", "energy_eV": 0.2, "lengths_Å": {"H186–C181": 1.43, "Zn180–O185": 2.09, "O185–H186": 1.25, "Zn180–C181": 2.12}, "angles_deg": {"O185–H186–C181": 165, "Zn180–C181–H186": 57, "H186–O185–Zn180": 59, "C181–Zn180–O185": 78}, "imaginary_wavenumber_per_cm": 1363, "bonded_neighbours_Å": {"Zn180": "H186 1.80, O161 1.92, O174 1.95, O185 2.09, C181 2.12", "C181": "H184 1.09, H183 1.09, H182 1.10, Zn180 2.12", "O185": "H187 0.99, H186 1.25, Zn180 2.09", "H186": "O185 1.25, Zn180 1.80"}, "bader_charges_e": {"Zn180": 1.27, "C181": -0.44, "O185": -1.26, "H186": 0.46}, "gap_eV": {"r²SCAN+rVV10": 1.56, "HSE06-D3(BJ)": 2.41}, "dipole_e_Å": 0.19}, {"state": "the path's end", "is": "a minimum", "energy_eV": -1.24, "lengths_Å": {"H186–C181": 1.1, "Zn180–O185": 1.92, "O185–H186": 2.77, "Zn180–C181": 2.61}, "bonded_neighbours_Å": {"Zn180": "O161 1.90, O174 1.91, O185 1.92", "C181": "H184 1.09, H183 1.09, H182 1.09, H186 1.10", "O185": "H187 1.01, H168 1.02, Zn180 1.92", "H186": "C181 1.10"}, "bader_charges_e": {"Zn180": 1.33, "C181": -0.06, "O185": -1.25, "H186": -0.01}, "gap_eV": {"r²SCAN+rVV10": 2.25, "HSE06-D3(BJ)": 3.35}, "dipole_e_Å": 0.42, "other_bonds_since_the_reactants": "H168–O185 formed, and O160–H168 parted"}, {"state": "the surface after the step", "is": "a minimum", "lengths_Å": {"Zn180–O185": 1.92}, "stiff_vibrations_per_cm": [1700, 2702, 2960, 3452], "bonded_neighbours_Å": {"Zn180": "O174 1.90, O161 1.90, O185 1.92", "O185": "H187 1.01, H168 1.02, Zn180 1.92"}, "bader_charges_e": {"Zn180": 1.33, "O185": -1.24}, "gap_eV": {"r²SCAN+rVV10": 2.25, "HSE06-D3(BJ)": 3.35}, "band_edges_from_the_vacuum_eV": {"r²SCAN+rVV10": {"highest_filled": -7.18, "lowest_empty": -4.93}, "HSE06-D3(BJ)": {"highest_filled": -8.05, "lowest_empty": -4.71}}, "dipole_e_Å": 0.18, "other_bonds_since_the_reactants": "H168–O185 formed, and O160–H168 parted"}, {"state": "the leaving gas", "is": "a molecule of CH₄", "lengths_Å": {"H186–C181": 1.09}, "bonded_neighbours_Å": {"C181": "H186 1.09, H182 1.09, H184 1.09, H183 1.09", "H186": "C181 1.09"}, "bader_charges_e": {"C181": 0.02, "H186": -0.01}, "homo_lumo_gap_eV": {"r²SCAN+rVV10": 9.74, "HSE06-D3(BJ)": 10.18}}]}, "structures": {"about": "Positions in Å of the reacting groups and the atoms that hold them, with the vacuum along +z. The slab is periodic in its plane, so two bonded atoms may be printed a cell apart. The minima and saddles are r²SCAN+rVV10's.", "the path's start": "O161 4.06 10.95 19.77; H168 6.75 12.41 20.61; O174 5.67 8.42 20.55; Zn180 4.67 9.99 21.40; C181 3.72 9.80 23.08; H182 2.68 9.50 22.91; H183 3.69 10.74 23.63; H184 4.18 9.05 23.72; O185 6.54 11.06 21.69; H186 6.70 11.18 22.63; H187 7.38 10.60 21.29", "the saddle": "O161 4.04 10.97 19.78; H168 6.69 12.38 20.66; O174 5.64 8.36 20.56; Zn180 5.01 10.10 21.19; C181 4.71 10.28 23.28; H182 3.67 10.03 23.05; H183 4.64 11.17 23.91; H184 5.12 9.46 23.86; O185 6.59 11.35 21.73; H186 5.81 10.89 22.59; H187 7.41 10.83 21.56", "the path's end": "O161 4.04 11.00 19.80; H168 6.64 12.01 21.08; O174 5.66 8.28 20.57; Zn180 5.24 10.10 20.96; C181 3.57 9.69 22.92; H182 3.13 10.29 22.13; H183 2.98 9.86 23.82; H184 3.55 8.64 22.67; O185 6.63 11.21 21.72; H186 4.59 10.02 23.17; H187 7.48 10.75 21.43"}, "notes_on_the_results": {"doubts": ["By the path's end, H168–O185 formed, and O160–H168 parted too. The equation doesn't show that, and the energies include it."]}, "run_times": ["search for the lowest product with the learned potential PET-MAD and D3(BJ), 2 runs (187 to 189 atoms): 679 to 702 s each on 16 vCPUs (AMD EPYC, Intel Xeon).", "first guesses at the step's saddles with the learned potential PET-MAD and D3(BJ), 2 runs (187 to 189 atoms): 480 to 836 s each on 16 vCPUs (AMD EPYC, Intel Xeon).", "relaxations with a learned potential, and not DFT, 3 runs (182 to 187 atoms): 18 to 41 s each on one shared H100.", "checks of the proposed structures with the learned potential PET-MAD and D3(BJ), 3 runs (187 to 189 atoms): 64 to 652 s each on 8 vCPUs (AMD EPYC).", "r²SCAN+rVV10 relaxation in our DFT code, with the learned potential PET-MAD choosing the steps, 15 runs (180 to 187 atoms): 58 to 322 s each on 16 vCPUs (AMD EPYC, Intel Xeon).", "r²SCAN+rVV10 single point in our DFT code, with a search for lower electronic states, 18 runs (180 to 187 atoms): 94 to 373 s each on 16 vCPUs (AMD EPYC, AMD EPYC 9755, Intel Xeon, Intel Xeon 6975P-C).", "r²SCAN+rVV10 relaxation of a molecule in our DFT code, with the learned potential PET-MAD choosing the steps, 4 runs (3 to 9 atoms): 12 to 67 s each on 8 vCPUs (AMD EPYC, Intel Xeon).", "r²SCAN+rVV10 single point of a molecule in our DFT code, with a search for lower electronic states, 4 runs (3 to 9 atoms): 15 to 60 s each on 8 vCPUs (AMD EPYC, Intel Xeon).", "relaxations with the learned potential PET-MAD and D3(BJ), 2 runs (182 to 184 atoms): 193 to 271 s each on 16 vCPUs (AMD EPYC).", "search for the step's paths with the learned potential PET-MAD and D3(BJ) (187 atoms): 11,150 s on 16 vCPUs (AMD EPYC).", "searches for saddles and their ends with a learned potential, and not DFT, 3 runs (187 atoms): 14 to 495 s each on one shared H100.", "turning groups about their bonds, with no energies: 4 s on 4 vCPUs (AMD EPYC).", "r²SCAN+rVV10 search for saddles and their ends in our DFT code, with the learned potential PET-MAD choosing the steps (187 atoms): 13,487 s on 16 vCPUs (Intel Xeon).", "rev-vdW-DF2 single point in our DFT code, with a search for lower electronic states, 2 runs (182 to 184 atoms): 143 to 219 s each on 16 vCPUs (Intel Xeon).", "RPBE single point in our DFT code, with a search for lower electronic states, 2 runs (182 to 184 atoms): 150 to 155 s each on 16 vCPUs (Intel Xeon).", "HSE06-D3(BJ) single point in our DFT code, with a search for lower electronic states, 2 runs (182 to 184 atoms): 25 to 36 s each on one H100.", "ωB97M-V single point in our DFT code, with a search for lower electronic states (182 atoms): 33 s on one H100.", "rev-vdW-DF2 single point of a molecule in our DFT code, with a search for lower electronic states, 2 runs (3 to 5 atoms): 11 to 183 s each on 8 vCPUs (AMD EPYC, Intel Xeon).", "RPBE single point of a molecule in our DFT code, with a search for lower electronic states, 2 runs (3 to 5 atoms): 6 to 27 s each on 8 vCPUs (AMD EPYC, Intel Xeon).", "HSE06-D3(BJ) single point of a molecule in our DFT code, with a search for lower electronic states, 2 runs (3 to 5 atoms): 12 to 43 s each on 8 vCPUs (AMD EPYC, Intel Xeon).", "rev-vdW-DF2 single points on 4 structures in our DFT code, with a search for lower electronic states (187 atoms): 332 s on 16 vCPUs (AMD EPYC).", "RPBE single points on 4 structures in our DFT code, with a search for lower electronic states (187 atoms): 544 s on 16 vCPUs (Intel Xeon).", "HSE06-D3(BJ) single points on 4 structures in our DFT code, with a search for lower electronic states (187 atoms): 71 s on one H100.", "r²SCAN+rVV10 force constants by finite differences in our DFT code, 5 runs (182 to 187 atoms): 464 to 2,431 s each on 16 vCPUs (AMD EPYC, Intel Xeon).", "r²SCAN+rVV10 force constants by finite differences in our DFT code, 2 runs (3 to 5 atoms): 35 to 217 s each on 8 vCPUs (AMD EPYC, Intel Xeon)."]}